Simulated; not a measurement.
{"series": "Ions by the loss of OH from InHₙ(OH), in the gas", "what_changes": "the number of H ligands, n", "about": "These values are gathered from the members' own records, and the series may have further members that aren't given here. A pair of members is compared in the methods that have both. The methods disagree on it if two put it in opposite orders, each by more than any stated margin, and it's otherwise too close to tell if one is within that margin. Signs are counted likewise. A percentage is null where the mean size is within the margin. Agreement between methods doesn't show that they're right.", "quantities": [{"quantity": "the threshold at 0 K of dissociative attachment, with the electron on what is lost, in eV", "methods_and_checks": ["A threshold is the least energy that an electron has to bring for the parts at rest, with no barrier or resonance calculated, and a negative one means that the step gives out energy. Single points in PySCF, in a triple-zeta basis with diffuse functions (quadruple zeta for CCSD(T)), on ωB97X-D3(BJ) structures, with a shared spin–orbit shift and, unless the value is vertical, zero-point energy. A member may never have been made. Each ion has the lowest form that any start reached. Other isomers weren't searched for, and may lie lower. Thresholds of attachment aren't checked against measurements."], "members": [{"member": "e⁻ + In(OH) → In + OH⁻", "ωB97M-V": 2.29, "PBE0-D3(BJ)": 2.3, "r²SCAN-D4": 2.35, "B2GP-PLYP-D3(BJ)": 2.3, "CCSD(T)": 2.27}, {"member": "e⁻ + InH(OH) → InH + OH⁻", "ωB97M-V": 0.71, "PBE0-D3(BJ)": 0.82, "r²SCAN-D4": 0.95, "B2GP-PLYP-D3(BJ)": 0.66, "CCSD(T)": 0.62}, {"member": "e⁻ + InH2(OH) → InH2 + OH⁻", "ωB97M-V": 2.22, "PBE0-D3(BJ)": 2.2, "r²SCAN-D4": 2.19, "B2GP-PLYP-D3(BJ)": 2.2, "CCSD(T)": 2.21}], "agreement": {"margin": 0.05, "all methods": {"on_each_member's_sign": {"agree": 3, "disagree": 0}, "on_each_pair's_order": {"agree": 3, "disagree": 0}}, "PBE0-D3(BJ) against ωB97M-V": {"on_each_member's_sign": {"agree": 3, "disagree": 0}, "on_each_pair's_order": {"agree": 3, "disagree": 0}, "mean_difference": 0.0333, "mean_absolute_difference_as_percent_of_the_mean_size": 2.7, "mean_absolute_difference_in_changes_between_members_as_percent_of_their_mean_size": 8.2}, "r²SCAN-D4 against ωB97M-V": {"on_each_member's_sign": {"agree": 3, "disagree": 0}, "on_each_pair's_order": {"agree": 3, "disagree": 0}, "mean_difference": 0.09, "mean_absolute_difference_as_percent_of_the_mean_size": 6.3, "mean_absolute_difference_in_changes_between_members_as_percent_of_their_mean_size": 17.1}, "B2GP-PLYP-D3(BJ) against ωB97M-V": {"on_each_member's_sign": {"agree": 3, "disagree": 0}, "on_each_pair's_order": {"agree": 3, "disagree": 0}, "mean_difference": -0.02, "mean_absolute_difference_as_percent_of_the_mean_size": 1.5, "mean_absolute_difference_in_changes_between_members_as_percent_of_their_mean_size": 3.8}, "CCSD(T) against ωB97M-V": {"on_each_member's_sign": {"agree": 3, "disagree": 0}, "on_each_pair's_order": {"agree": 3, "disagree": 0}, "mean_difference": -0.04, "mean_absolute_difference_as_percent_of_the_mean_size": 2.3, "mean_absolute_difference_in_changes_between_members_as_percent_of_their_mean_size": 5.1}}}, {"quantity": "the threshold at 0 K of dissociative ionisation, in eV", "methods_and_checks": ["A threshold is the least energy that an electron has to bring for the parts at rest, with no barrier or resonance calculated, and a negative one means that the step gives out energy. Single points in PySCF, in a triple-zeta basis with diffuse functions (quadruple zeta for CCSD(T)), on ωB97X-D3(BJ) structures, with a shared spin–orbit shift and, unless the value is vertical, zero-point energy. A member may never have been made. Each ion has the lowest form that any start reached. Other isomers weren't searched for, and may lie lower. The check that follows covers only the members that are marked as within it. On 16 measured thresholds of dissociative ionisation (of halomethanes, three hydrides and three carbonyls), ωB97M-V is off by a mean of 0.25 eV (2.1%), which passes the limit of 3% that was set beforehand, as do its trends."], "members": [{"member": "e⁻ + In(OH) → In⁺ + OH + 2 e⁻", "ωB97M-V": 9.76, "PBE0-D3(BJ)": 9.7, "r²SCAN-D4": 9.88, "B2GP-PLYP-D3(BJ)": 9.77, "CCSD(T)": 9.8}, {"member": "e⁻ + InH(OH) → InH⁺ + OH + 2 e⁻", "ωB97M-V": 10.43, "PBE0-D3(BJ)": 10.32, "r²SCAN-D4": 10.45, "B2GP-PLYP-D3(BJ)": 10.35, "CCSD(T)": 10.43}, {"member": "e⁻ + InH2(OH) → InH2⁺ + OH + 2 e⁻", "ωB97M-V": 10.59, "PBE0-D3(BJ)": 10.49, "r²SCAN-D4": 10.61, "B2GP-PLYP-D3(BJ)": 10.58, "CCSD(T)": 10.67}], "agreement": {"margin": 0.05, "all methods": {"on_each_member's_sign": {"agree": 3, "disagree": 0}, "on_each_pair's_order": {"agree": 3, "disagree": 0}}, "PBE0-D3(BJ) against ωB97M-V": {"on_each_member's_sign": {"agree": 3, "disagree": 0}, "on_each_pair's_order": {"agree": 3, "disagree": 0}, "mean_difference": -0.09, "mean_absolute_difference_as_percent_of_the_mean_size": 0.9, "mean_absolute_difference_in_changes_between_members_as_percent_of_their_mean_size": 6.0}, "r²SCAN-D4 against ωB97M-V": {"on_each_member's_sign": {"agree": 3, "disagree": 0}, "on_each_pair's_order": {"agree": 3, "disagree": 0}, "mean_difference": 0.0533, "mean_absolute_difference_as_percent_of_the_mean_size": 0.5, "mean_absolute_difference_in_changes_between_members_as_percent_of_their_mean_size": 12.0}, "B2GP-PLYP-D3(BJ) against ωB97M-V": {"on_each_member's_sign": {"agree": 3, "disagree": 0}, "on_each_pair's_order": {"agree": 3, "disagree": 0}, "mean_difference": -0.0267, "mean_absolute_difference_as_percent_of_the_mean_size": 0.3, "mean_absolute_difference_in_changes_between_members_as_percent_of_their_mean_size": 10.8}, "CCSD(T) against ωB97M-V": {"on_each_member's_sign": {"agree": 3, "disagree": 0}, "on_each_pair's_order": {"agree": 3, "disagree": 0}, "mean_difference": 0.04, "mean_absolute_difference_as_percent_of_the_mean_size": 0.4, "mean_absolute_difference_in_changes_between_members_as_percent_of_their_mean_size": 9.6}}}, {"quantity": "the threshold at 0 K of dissociative attachment, with the electron on what remains, in eV", "methods_and_checks": ["A threshold is the least energy that an electron has to bring for the parts at rest, with no barrier or resonance calculated, and a negative one means that the step gives out energy. Single points in PySCF, in a triple-zeta basis with diffuse functions (quadruple zeta for CCSD(T)), on ωB97X-D3(BJ) structures, with a shared spin–orbit shift and, unless the value is vertical, zero-point energy. A member may never have been made. Each ion has the lowest form that any start reached. Other isomers weren't searched for, and may lie lower. Thresholds of attachment aren't checked against measurements."], "members": [{"member": "e⁻ + In(OH) → In⁻ + OH", "note": "One determinant may give only part of the spin–orbit lowering of the free In⁻, so thresholds that produce it may be too high.", "ωB97M-V": 3.76, "PBE0-D3(BJ)": 3.51, "r²SCAN-D4": 3.51, "B2GP-PLYP-D3(BJ)": 3.8, "CCSD(T)": 3.74}, {"member": "e⁻ + InH(OH) → InH⁻ + OH", "ωB97M-V": 2.15, "PBE0-D3(BJ)": 2.02, "r²SCAN-D4": 2.11, "B2GP-PLYP-D3(BJ)": 2.16, "CCSD(T)": 2.11}, {"member": "e⁻ + InH2(OH) → InH2⁻ + OH", "ωB97M-V": 2.57, "PBE0-D3(BJ)": 2.46, "r²SCAN-D4": 2.5, "B2GP-PLYP-D3(BJ)": 2.61, "CCSD(T)": 2.58}], "agreement": {"margin": 0.05, "all methods": {"on_each_member's_sign": {"agree": 3, "disagree": 0}, "on_each_pair's_order": {"agree": 3, "disagree": 0}}, "PBE0-D3(BJ) against ωB97M-V": {"on_each_member's_sign": {"agree": 3, "disagree": 0}, "on_each_pair's_order": {"agree": 3, "disagree": 0}, "mean_difference": -0.163, "mean_absolute_difference_as_percent_of_the_mean_size": 5.8, "mean_absolute_difference_in_changes_between_members_as_percent_of_their_mean_size": 8.7}, "r²SCAN-D4 against ωB97M-V": {"on_each_member's_sign": {"agree": 3, "disagree": 0}, "on_each_pair's_order": {"agree": 3, "disagree": 0}, "mean_difference": -0.12, "mean_absolute_difference_as_percent_of_the_mean_size": 4.2, "mean_absolute_difference_in_changes_between_members_as_percent_of_their_mean_size": 13.0}, "B2GP-PLYP-D3(BJ) against ωB97M-V": {"on_each_member's_sign": {"agree": 3, "disagree": 0}, "on_each_pair's_order": {"agree": 3, "disagree": 0}, "mean_difference": 0.03, "mean_absolute_difference_as_percent_of_the_mean_size": 1.1, "mean_absolute_difference_in_changes_between_members_as_percent_of_their_mean_size": 1.9}, "CCSD(T) against ωB97M-V": {"on_each_member's_sign": {"agree": 3, "disagree": 0}, "on_each_pair's_order": {"agree": 3, "disagree": 0}, "mean_difference": -0.0167, "mean_absolute_difference_as_percent_of_the_mean_size": 0.8, "mean_absolute_difference_in_changes_between_members_as_percent_of_their_mean_size": 3.1}}}]}